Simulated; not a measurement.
{"formula": "PbO2", "space_group": "P4_2/mnm", "property": "relaxed structure and ground state", "method": {"name": "optB88-vdW", "program": "VASP 6.6.1", "in_general": "The crystal is relaxed with density functional theory in VASP, a plane-wave PAW code, using optB88-vdW, a nonlocal van der Waals functional, with spin. DFT starts from a learned potential's guess (PET-MAD or PET-OMat) where that lies near the starting structure, and from the starting structure too where the guess goes far. A few collinear magnetic orders are tried wherever a moment survives, and the relaxation keeps the starting symmetry unless such an order lowers it. All this is at 0 K, for perfectly ordered crystals, without zero-point energy, spin–orbit coupling or a Hubbard U. VASP gives the energies, forces and stresses, and our own optimiser moves the atoms and the cell, with the stress corrected for the finite cutoff."}, "structure": {"cell": {"a": 5.045, "c": 3.463}, "sites": [["Pb", "2a", 0, 0, 0], ["O", "4f", 0.3075, 0.3075, 0]], "relaxed_in": "optB88-vdW", "starting_structure": "a measured one from the Crystallography Open Database", "before_relaxation": {"space_group": "P4_2/mnm", "cell": {"a": 4.958, "c": 3.388}, "sites": [["Pb", "2a", 0, 0, 0], ["O", "4f", 0.3072, 0.3072, 0]]}}, "values": {"volume_Å3_per_atom": 14.69, "density_g_per_cm3": 9.01, "formation_energy_eV_per_atom": -0.969, "band_gap_eV": 0.0, "magnetic_order": "none"}, "measured": ["Measured at an unlisted temperature: a = 4.958 Å and c = 3.388 Å (Bolzan et al., Acta Crystallographica B, 1997; COD 9014175). The relaxed volume is 5.8% larger. In the measured cell, the relaxed fractional coordinates put every atom within 0.01 Å of its measured place."], "notes_on_the_results": {"notes": ["Relaxed PbO₂: space group P4_2/mnm, 6 atoms in the primitive cell, 14.69 Å³ per atom, 9.01 g/cm³", "Neighbours: Pb has 6 O (2 at 2.19 and 4 at 2.21 Å) [PbO₆ octahedron, angles 77 to 103°]. O has 3 Pb (1 at 2.19 and 2 at 2.21 Å). The shortest Pb–Pb distance is 3.46 Å.", "Formation energy: −0.969 eV per atom, from fcc Pb (space group Fm-3m) and O₂ molecules.", "Magnetism: no moments survive from a start with parallel spins.", "Band gap (optB88-vdW): none, or under 0.05 eV, as the valence and conduction bands touch or nearly do. The density of states at the Fermi level, averaged over about 0.1 eV, is 0.09 per eV per atom."]}, "run_times": {"this_calculation": ["VASP, optB88-vdW single point, 2 runs (6 atoms): 39 s (216 k-points) and 43 s (48 k-points, spin-polarised, light settings) on 16 vCPUs (AMD EPYC).", "The learned potential PET-OMat, finite-difference Hessian to precondition DFT's relaxation (6 atoms): 8 s on 4 vCPUs (Intel Xeon).", "VASP, optB88-vdW relaxation (6 atoms, 175 k-points, 3 steps): 51 s on 16 vCPUs (AMD EPYC).", "VASP, optB88-vdW single point with band energies (6 atoms, 216 k-points, bands at 605 k-points): 2.3 min on 16 vCPUs (AMD EPYC).", "Together these used 72 vCPU-minutes."]}}